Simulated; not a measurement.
{"formula": "Zr2Rh3Au", "space_group": "P-3m1", "property": "relaxed structure and formation energy", "method": {"name": "r²SCAN", "program": "dft", "known_error": "On alloys and other crystals with few anions or none in our tests, it missed measured formation enthalpies by 0.05 eV per atom and volumes by 1.5% on average. Its competing phases and elements may have used one too. Put on one zero, their energies agreed within 0.13 meV per atom in nine of ten, but about one magnetic run in fifty ended in another state."}, "notes": ["A learned potential took the relaxation's first steps, and DFT finished it. No distortion of lower symmetry was looked for, except any that an order of spins or orbitals brings, so the crystal may be unstable against one.", "The values with spin–orbit coupling rest on a further run, with no atom moved. All the others leave it out.", "The hull is built from a list of measured and predicted phases of these elements, in the same method. Most of those were relaxed by a learned potential and then loosely by DFT, which in a few left the potential's cell as it was.", "In our tests the cohesive energies of 22 transition metals missed by 0.4 eV per atom on average, and a compound carries its elements' errors in proportion.", "The states at the Fermi level are averaged over about 0.1 eV.", "A label such as Rh1 counts that element's sites, in the structure's order.", "The formation energy is relative to ω-Zr (lower in r²SCAN than its usual form), fcc Rh and fcc Au.", "Our list of phases has no other structure of this formula, so none was compared."], "values": {"formation_energy_eV_per_atom": -0.814, "energy_above_hull_meV_per_atom": 0, "cohesive_energy_eV_per_atom": 6.0, "band_gap_eV": 0.0, "states_at_fermi_level_per_eV_per_atom": 0.32, "unenhanced_sommerfeld_coefficient_mJ_per_K2_per_mol_of_atoms": 0.77, "density_g_per_cm3": 11.47, "volume_Å3_per_atom": 16.61, "magnetic_order": "none", "formation_energy_with_spin_orbit_eV_per_atom": -0.821, "band_gap_with_spin_orbit_eV": 0.0, "states_at_fermi_level_with_spin_orbit_per_eV_per_atom": 0.3, "dimensions_of_bonding": 3, "is_polar": false, "nearest_neighbours_Å": {"Zr–Rh": 2.67, "Rh–Au": 2.78}, "neighbours": {"Zr": "8 Rh at 2.67 to 2.86 Å, 3 Au at 3.10 Å and 3 Zr at 3.47 Å", "Rh1": "2 Au at 2.78 Å, 6 Zr at 2.86 Å and 6 Rh at 3.07 Å", "Rh2": "5 Zr (3 at 2.67, 1 at 2.72 and 1 at 2.83 Å), 3 Au at 2.89 Å and 3 Rh at 3.07 Å", "Au": "8 Rh (2 at 2.78 and 6 at 2.89 Å) and 6 Zr at 3.10 Å"}, "lowest_mixture_of_other_formulas": [{"formula": "Zr3Rh5", "space_group": "Cmcm", "share_of_atoms": 0.533, "formation_energy_eV_per_atom": -0.865, "structure_is_from": "the Materials Project"}, {"formula": "ZrRh2Au", "space_group": "P4/mmm", "share_of_atoms": 0.267, "formation_energy_eV_per_atom": -0.722, "structure_is_from": "Alexandria"}, {"formula": "Zr2RhAu3", "space_group": "P4mm", "share_of_atoms": 0.2, "formation_energy_eV_per_atom": -0.711, "structure_is_from": "OQMD"}], "energy_above_that_mixture_meV_per_atom": -18}, "structure": {"cell": {"a": 4.553, "c": 5.55}, "sites": [["Zr", "2d", "1/3", "2/3", 0.2044], ["Rh", "1a", 0, 0, 0], ["Rh", "2d", "1/3", "2/3", 0.7145], ["Au", "1b", 0, 0, 0.5]], "relaxed_in": "r²SCAN", "before_relaxation": {"source": "a guess, made by putting other elements into another crystal's structure, and relaxing or resizing it with learned potentials", "space_group": "P-3m1", "cell": {"a": 4.556, "c": 5.554}, "sites": [["Zr", "2d", "1/3", "2/3", 0.2069], ["Rh", "1a", 0, 0, 0], ["Rh", "2d", "1/3", "2/3", 0.7229], ["Au", "1b", 0, 0, 0.5]]}}, "notes_on_the_results": {"notes": ["The relaxed crystal is itself among the listed phases, one built by analogy with a form of LiZr₂Rh₃.", "No lower state came from starting with parallel spins."]}, "run_times": {"relaxation_and_ground_state": ["The learned potential PET-MAD, first guess at the structure, which DFT may not use (6 atoms): 13 s on 4 vCPUs (Intel Xeon).", "r²SCAN single point, 5 runs (6 atoms): from 9 s (100 k-points, spin-polarised) to 16 s (448 k-points, spin-polarised, light settings) on 4 vCPUs (AMD EPYC), summing to 67 s.", "r²SCAN relaxation (6 atoms, 448 k-points, 5 steps): 18 s on 4 vCPUs (AMD EPYC).", "r²SCAN single point with band energies (6 atoms, 525 k-points, bands at 231 k-points): 25 s on 4 vCPUs (AMD EPYC).", "r²SCAN single point with density of states (6 atoms, 243 k-points, 1,944-point k-mesh for the density of states): 18 s on 4 vCPUs (AMD EPYC).", "r²SCAN+SOC single point with density of states (6 atoms, 243 k-points, 1,944-point k-mesh for the density of states): 16 s on 16 vCPUs (AMD EPYC).", "Together these used 14 vCPU-minutes."]}}